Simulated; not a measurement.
{"formula": "ZnRu2O6", "space_group": "P321", "property": "magnetic moments under pressure", "method": {"name": "r²SCAN, from cells of slightly less and more volume with the shape and atoms relaxed, at 0 K", "program": "dft", "known_error": "In our tests of r²SCAN on three strongly magnetic metals, the net moment's fall with pressure was within 12% of the measured one in two of them, but three times too small in YFe₂, and in 29 crystals whose d ln m/d ln V was 1 or more, another meta-GGA found no magnetic order in half, and typically differed by a factor of two in the rest."}, "notes": ["The remaining notes are on the crystal's structure and ground state.", "Without a U, r²SCAN can turn an insulating oxide or halide with moments into a metal.", "r²SCAN can give a metal moments that are too large, or that the real one lacks, and can choose the wrong order."], "caution": "The crystal's structure or ground state is in some doubt; see the notes after the results.", "values": {"log_moment_slope_with_log_volume": 1.19, "hydrostatic_bulk_modulus_GPa": 225}, "structure": {"cell": {"a": 8.578, "c": 4.321}, "sites": [["Zn", "1a", 0, 0, 0], ["Zn", "2d", "1/3", "2/3", 0.4996], ["Ru", "3e", 0.654, 0, 0], ["Ru", "3f", 0.3202, 0, 0.5], ["O", "6g", 0.1023, 0.5439, 0.7496], ["O", "6g", 0.1105, 0.8797, 0.7548], ["O", "6g", 0.2155, 0.7805, 0.254]], "relaxed_in": "r²SCAN", "starting_structure": "a calculated one from the Alexandria database"}, "ground_state": {"method": "r²SCAN", "program": "dft", "energy_above_hull_meV_per_atom": 45, "magnetic_order": "ferrimagnetic"}, "notes_on_the_results": {"notes": ["With 2% less and more volume (steps of 0.02 in ln V), and the shape and atoms relaxed, in the same magnetic order, the pressure changes by +4.69 and −4.31 GPa, which is a bulk modulus of 225 GPa. Each 1% of volume changes a by 0.27% and c by 0.45%.", "The integral of the spin density's size, which is 0.42 μB per atom, changes by −2.36% when squeezed and by +2.38% when stretched, so d ln m/d ln V is 1.19. The net moment changes by −0.002 and +0.001 μB per formula unit.", "The remaining notes are on the crystal's structure and ground state.", "The crystal lies 45 meV per atom above another structure of this formula, one built by analogy with a form of MgRu₂O₆, in space group P4_2/mnm.", "Its opposed Ru moments are equal, as in an antiferromagnet, and it counts as ferrimagnetic only because no symmetry relates their sites.", "The ground state leaves out spin–orbit coupling, which is strong on Ru, and can change or remove the moments, and with them the order and any gap."]}, "run_times": {"this_property": ["r²SCAN relaxation in a fixed cell, 5 runs (27 atoms, 360 k-points, spin-polarised): from 66 s (2 steps) to 2.5 min (5 steps) on 16 vCPUs (AMD EPYC), summing to 9.0 min."]}}